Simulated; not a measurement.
{"formula": "Al4GeO8", "space_group": "C2/m", "property": "point defect", "of": {"defect": "interstitial O"}, "method": {"name": "HSE06 supercell at one k-point, with the atoms held where r²SCAN left them after a search in PBEsol, and corrected for its size", "program": "VASP 6.6.1, with our DFT code for the band gap and the permittivities, and pydefect 0.10.1 for the correction"}, "notes": ["Charges from +2 to −2 were calculated, in a supercell of 104 atoms whose images lie 10.8 Å apart. There, at one mean-value k-point, away from Γ, VASP relaxed 17 defect structures with PBEsol, and then, with r²SCAN, the best at each charge that the defect held. A relaxation stops, often at its first step in the second functional, once it is predicted to gain under 4 meV more in the first or 8 meV in the second, and that gain is counted. One that runs out of steps may have up to 50 meV left. The size correction (after Kumagai and Oba) uses a static permittivity of 7.5 to 9.0 by axis.", "Each charge's spin was chosen at a k-point that splits degenerate levels, and in PBEsol unless another came close there, so a higher one may be the true one. Only its likeliest places were calculated, so a lower one may have been missed. Only the nearest neighbours are listed, so longer bonds may be left out.", "The remaining notes are on the crystal's structure and ground state.", "The gap in r²SCAN is typically 20 to 30% too narrow, by our tests."], "caution": "Some of these results are doubtful; see the notes after them.", "structure": {"cell": {"a": 11.731, "b": 2.911, "c": 9.144, "beta": 124.61}, "sites": [["Al", "4i", 0.2396, 0, 0.6357], ["Al", "4i", 0.4622, 0, 0.2856], ["Ge", "2a", 0, 0, 0], ["O", "4i", 0.1072, 0, 0.69], ["O", "4i", 0.1651, 0, 0.2205], ["O", "4i", 0.3557, 0, 0.5403], ["O", "4i", 0.4386, 0, 0.0773]], "relaxed_in": "r²SCAN", "starting_structure": "a calculated one, made by putting other elements into a structure from the Materials Project or the Crystallography Open Database and relaxing it with the learned potential PET-OMat"}, "values": {"host_band_gap_eV": 5.95, "stable_charges": [1, 0, -1, -2], "transition_levels": [{"charges": "+1/0", "above_valence_band_eV": 1.32, "below_conduction_band_eV": 4.62}, {"charges": "0/-1", "above_valence_band_eV": 2.63, "below_conduction_band_eV": 3.32}, {"charges": "-1/-2", "above_valence_band_eV": 2.95, "below_conduction_band_eV": 2.99}]}, "ground_state": {"method": "r²SCAN", "program": "our DFT code", "energy_above_hull_meV_per_atom": 16, "magnetic_order": "none"}, "notes_on_the_results": {"notes": ["VASP then ran HSE06 on four of the defect's structures and on the perfect cell, with the atoms held. Those are the states that were stable in r²SCAN or might become so, and the hybrid hasn't tested any other charge. The valence-band top is the perfect cell's highest level, moved by r²SCAN's step from its k-point to the true top, and the gap of 5.9 eV is HSE06's by our DFT code.", "As the Fermi level rises through the gap, the defect's charge goes from +1 to 0, then −1, then −2. (+1/0) lies 1.32 eV above the valence-band top and 4.62 eV below the conduction-band bottom. (0/−1) lies 2.63 eV above the valence-band top and 3.32 eV below the conduction-band bottom. (−1/−2) lies 2.95 eV above the valence-band top and 2.99 eV below the conduction-band bottom.", "Counting from the valence-band top, the study from r²SCAN's energies, in the same gap, has (+1/0) at 1.34 eV; (0/−1) at 2.48 eV; (−1/−2) at 3.08 eV.", "At a charge of −2, it has 3 Al at 1.75 to 1.92 Å, and one Al atom has moved 1.4 Å towards it. At a charge of −1, with one unpaired electron and 72% of the atoms' spin on one O, it has 2 Al at 1.77 to 1.88 Å and 1 O at 2.08 Å, and one Al atom has moved 1.2 Å towards it. At a charge of 0, it has 1 O at 1.51 Å. At a charge of +1, with one unpaired electron and 78% of the atoms' spin on one O, it has 1 O at 1.38 Å.", "At a charge of +1, HSE06 leaves a force of 1.0 eV/Å, net of any in the perfect cell, on an atom, so that state might gain up to some tenths of an eV by relaxing.", "HSE06 often makes so wide a gap too narrow, by a few tenths of an eV or, in the widest, by over 2 eV, so levels may lie further from one edge or both than is given, and one just inside the true gap may be missed."], "on_the_method": {"known_error": "This sort of defect wasn't checked systematically, but donors' levels deeper than 0.1 eV were 0.3 eV from measured ones on average, and anion vacancies' 0.5 eV."}}, "run_times": {"this_property": ["Our DFT code, r²SCAN single point (13 atoms, 80 k-points): 5 s on 4 vCPUs (Intel Xeon).", "Our DFT code, HSE06 single point with band energies (13 atoms, 48 k-points, bands at 1 k-point): 23 s on 16 vCPUs (Intel Xeon).", "Our DFT code, r²SCAN single point with band energies (13 atoms, 144 k-points, bands at 4 k-points): 9 s on 4 vCPUs (Intel Xeon Platinum 8488C).", "Our DFT code, r²SCAN DFPT Γ-point phonons, permittivity and Born charges with their ground state (13 atoms, 80 k-points, further k-points of its own for the field's response): 13 s on 16 vCPUs (AMD EPYC).", "pydefect, finite-size charge corrections, 19 runs: 2 to 3 s each on 4 vCPUs, summing to 40 s.", "Its runs, timed or not, include those on the perfect crystal, and the semilocal search for the defect's structures."]}}